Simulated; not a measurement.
{"formula": "K3Ce(PO4)2", "space_group": "P2_1/m", "property": "refractive index and optical absorption", "method": {"name": "r²SCAN+U by independent particles, moved to HSE06's gap, without excitons, local fields, phonons or spin–orbit coupling", "program": "dft", "known_error": "We have no test on magnets, and in our tests on 54 other crystals with direct gaps over 1.2 eV, it missed the refractive index measured below the gap by 3% on average."}, "notes": ["Spin–orbit coupling, which is left out, splits a partly filled f shell, and may change the gap and this spectrum markedly.", "The onsets share the error of HSE06's gap. We have no test on such magnets, and in our tests on 44 magnetic insulators of 3d metals HSE06 missed the measured gap by 0.7 eV on average.", "Coordinates of k are in the reciprocal axes of the conventional cell.", "The remaining notes are on the crystal's structure and ground state.", "In our tests on UO₂, CeO₂ and CeF₃, the gap in r²SCAN+U was about 1 to 3 eV too narrow (against the measured gaps in Chen and Kaltsoyannis, J. Phys. Chem. C 126, 11426, 2022; Lukens et al., Chemical Science, 2023; and Itoh et al., Journal of Luminescence, 2009).", "r²SCAN+U can choose the wrong magnetic order, or give one to a crystal that really has none."], "caution": "Some of these results are doubtful; see the notes after them.", "values": {"refractive_index_at_long_wavelengths": 1.6, "electronic_permittivity": 2.55, "refractive_index_at_589_nm": 1.61, "birefringence_at_long_wavelengths": 0.008, "birefringence_at_589_nm": 0.008, "abbe_number": 86, "onset_of_direct_absorption_at_1_per_μm_eV": 6.68, "onset_above_band_gap_eV": 1.85, "onset_of_direct_absorption_at_10_per_μm_eV": 7.93, "direct_absorption_at_589_nm_per_μm": 0, "efficiency_of_an_ideal_solar_cell_0.5_μm_thick_by_direct_absorption_percent": 0.0}, "structure": {"cell": {"a": 7.457, "b": 5.662, "c": 9.615, "beta": 90.85}, "sites": [["K", "2e", 0.0089, 0.25, 0.1907], ["K", "2e", 0.3, 0.25, 0.9165], ["K", "2e", 0.8615, 0.25, 0.5939], ["Ce", "2e", 0.5086, 0.25, 0.2912], ["P", "2e", 0.3006, 0.25, 0.5743], ["P", "2e", 0.7382, 0.25, 0.9145], ["O", "2e", 0.2148, 0.25, 0.4268], ["O", "2e", 0.5059, 0.25, 0.5572], ["O", "2e", 0.6809, 0.25, 0.0687], ["O", "2e", 0.9415, 0.25, 0.901], ["O", "4f", 0.2423, 0.0271, 0.6546], ["O", "4f", 0.3414, 0.5275, 0.1578]], "relaxed_in": "r²SCAN+U (U = 1 eV on Ce)", "starting_structure": "a measured one from the Crystallography Open Database"}, "ground_state": {"method": "r²SCAN+U", "program": "dft", "energy_above_hull_meV_per_atom": 0, "magnetic_order": "ferromagnetic", "kind_of_order_is_decided_in_this_method": false}, "notes_on_the_results": {"notes": ["Every transition is moved up by 2.73 eV, which makes the least direct gap 4.86 eV, as in HSE06. The band gap in HSE06 is 4.83 eV, and without phonons nothing is absorbed between the two.", "The transition across r²SCAN+U's least direct gap, at the zone-boundary point k = (0.5, 0, 0), is forbidden or nearly so: its Kane energy 2|p|²/m is under 0.01 eV. No transition at that point up to 3.0 eV higher has a mean Kane energy of 1 eV.", "Direct absorption that is under 1 per μm, but can still matter in a thick piece, begins at the least direct gap of 4.86 eV.", "Some polarisation reaches 1 per μm at 6.48 eV, and at 7.13 eV all of them do, a spread of 0.65 eV. The first polarisation lies at 37° from c and the last at 16° from a, 68° apart. In between, the strongest absorption falls back to 1.6 per μm, at 7.06 eV.", "Up to 12 eV, the mean ε₂, smoothed, has peaks of 0.48 at 8.0 eV, 0.43 at 8.8 eV and 1.5 at 9.8 eV.", "The shift exceeds the gap that it corrects, so the strength of the absorption near the edge is uncertain. Where that absorption is strong, the index is uncertain too, even at long wavelengths. In a magnet one shift for all transitions is crude, and those within an ion's own shell, which colour many such crystals, are missing. r²SCAN+U misplaces the f levels of Ce, so the transitions from or to them are unreliable.", "The remaining notes are on the crystal's structure and ground state.", "The magnetic order is undecided, since the lowest states are too close to rank with confidence."]}, "run_times": {"this_property": ["HSE06 single point with band energies, with its SCF unconverged (28 atoms, 18 k-points, bands at 8 k-points, spin-polarised): 3.2 min on 16 vCPUs (AMD EPYC).", "HSE06 single point with band energies (28 atoms, 18 k-points, bands at 8 k-points, spin-polarised): 7.7 min on 16 vCPUs (AMD EPYC).", "r²SCAN+U single point with independent-particle optics, 2 runs (28 atoms, 90 k-points, spin-polarised): 68 s (1 k-point for the optics, 65 empty bands) and 24 min (110 empty bands) on 16 vCPUs (AMD EPYC).", "Together these used 9.5 vCPU-hours."]}}